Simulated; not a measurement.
{"formula": "MnPS3", "space_group": "C2/m", "property": "electronic permittivity and Born charges", "method": {"name": "HSE06 perturbation theory, with the ions held, on the structure from r²SCAN+rVV10, in its magnetic order", "program": "dft", "known_error": "In our tests of HSE06 on 15 magnetic insulators, beside four in which it gave no value or didn't finish, the electronic permittivity was typically 6% from the measured one, and no crystal's mean error was much over 10%, except in two compounds of Eu, whose values were 20 and 51% too high, but no tested crystal was made of layers or chains."}, "notes": ["The indices and the reflectance, at normal incidence, hold well below the gap and above the vibrations, and the polarisability is by Clausius and Mossotti's relation. A single permittivity is a mean over directions, and the single index and the reflectance follow from the mean electronic permittivity. The principal indices are listed lowest first, and the birefringence is their spread.", "Tensors have x along a and y in the plane of a and b, and a Born tensor is that of the atom at its site's listed position, with a row for each direction of the field. An element's sites are numbered in the structure's order.", "The structure's stability wasn't tested in HSE06.", "The remaining notes are on the crystal's structure and ground state.", "Without a U, the gap in r²SCAN+rVV10 of a compound with moments on an open d shell can be several times too narrow.", "r²SCAN+rVV10 can choose the wrong magnetic order, or give one to a crystal that really has none."], "values": {"electronic_permittivity": 5.45, "refractive_index": 2.33, "principal_refractive_indices": [2.024, 2.475, 2.475], "birefringence": 0.452, "reflectance_below_the_gap": 0.16, "electronic_polarisability_Å3_per_formula_unit": 14.6, "electronic_permittivity_tensor": [[6.13, 0, -0.02], [0, 6.13, 0], [-0.02, 0, 4.1]], "born_charges_e": [{"site": "Mn", "mean": 2.15, "tensor": [[2.59, 0, -0.01], [0, 2.6, 0], [0.01, 0, 1.27]]}, {"site": "P", "mean": 2.22, "tensor": [[2.92, 0, -0.04], [0, 2.93, 0], [-0.04, 0, 0.8]]}, {"site": "S1", "mean": -1.47, "tensor": [[-2.31, 0, -0.17], [0, -1.35, 0], [0.04, 0, -0.75]]}, {"site": "S2", "mean": -1.45, "tensor": [[-1.6, 0.44, 0.11], [0.43, -2.09, -0.17], [-0.01, 0.02, -0.66]]}]}, "structure": {"cell": {"a": 6.03, "b": 10.449, "c": 6.781, "beta": 107.02}, "sites": [["Mn", "4g", 0, 0.1673, 0], ["P", "4i", 0.4438, 0, 0.8305], ["S", "4i", 0.2558, 0, 0.248], ["S", "8j", 0.2449, 0.3373, 0.2497]], "relaxed_in": "r²SCAN+rVV10", "starting_structure": "a calculated one from the Materials Project"}, "ground_state": {"method": "r²SCAN+rVV10", "program": "dft", "energy_above_hull_meV_per_atom": 0, "magnetic_order": "antiferromagnetic"}, "notes_on_the_results": {"notes": ["Light that passes straight through the layers has indices of 2.475 and 2.475, which differ by 0.000."]}, "run_times": {"this_property": ["HSE06 single point (10 atoms, 3×3×3 k-mesh, spin-polarised): 59 s on 16 vCPUs (AMD EPYC).", "HSE06 DFPT permittivity and Born charges with their ground state (10 atoms, 3×3×3 k-mesh, 4×4×4 k-mesh for the field's response in a reduced basis, 2×2×2 k-mesh for the exact exchange in that response, spin-polarised): 24 min on 32 vCPUs (Intel Xeon).", "Together these used 13 vCPU-hours."]}}